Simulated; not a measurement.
{"formula": "Mn2Ga5", "space_group": "P4/mbm", "property": "Bader charges", "method": {"name": "r²SCAN, with Bader's analysis of the density", "program": "our DFT code", "known_error": "In our tests on over 100 crystals, our DFT code's and VASP's mean charges of an element differed by 0.01 e in the median, and by about 0.3 e at most, in perchlorates, where our DFT code's match a calculation with all the electrons."}, "notes": ["Sites are numbered by element in the order of the structure's list, and are given only where an element's atoms differ by 0.05 e or more.", "A Bader charge is not an oxidation state: in a salt it's usually smaller, and in an alloy it also counts how the atoms share the space.", "Our own script averages the atoms' charges, and gives any maximum of the density on a bond between two like atoms of a non-metal or metalloid to those atoms.", "Electrons between the atoms, as in an electride, count as an atom's unless the density has a maximum there.", "The remaining notes are on the crystal's structure and ground state.", "r²SCAN can give a metal moments that are too large, or that the real one lacks, and can choose the wrong order."], "caution": "The crystal's structure or ground state is in some doubt; see the notes after the results.", "structure": {"cell": {"a": 8.781, "c": 2.696}, "sites": [["Mn", "4g", 0.1793, 0.6793, 0], ["Ga", "2c", 0, 0.5, 0.5], ["Ga", "8j", 0.0639, 0.2064, 0.5]], "relaxed_in": "r²SCAN", "starting_structure": "a measured one from the Crystallography Open Database"}, "values": {"mean_charges_e": {"Mn": 0.3, "Ga": -0.12}, "charges_of_unlike_sites_e": {"Ga1": -0.16, "Ga2": -0.11}, "mean_basin_volumes_Å3": {"Mn": 12.1, "Ga": 15.9}}, "ground_state": {"method": "r²SCAN", "program": "our DFT code", "energy_above_hull_meV_per_atom": 18, "magnetic_order": "ferromagnetic", "kind_of_order_is_decided_in_this_method": false}, "notes_on_the_results": {"notes": ["The remaining notes are on the crystal's structure and ground state.", "The magnetic order is undecided, since the lowest states are too close to rank with confidence."]}, "run_times": {"this_property": ["Our DFT code, r²SCAN single point with Bader charges (14 atoms, 416 k-points, spin-polarised): 66 s on 16 vCPUs (AMD EPYC)."]}}